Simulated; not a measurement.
{"material": "amorphous Hf₀.₆Ti₀.₄O₁.₄₅N₀.₃₆ on GaN", "family": "amorphous insulators on GaN and silicon carbide", "design": {"channel": "GaN", "host": "Hf", "guest": "Ti", "share": 0.4, "nitrogen": 0.2}, "what": "one periodic stack of amorphous Hf₀.₆Ti₀.₄O₁.₄₅N₀.₃₆ and GaN(0001), with two interfaces", "formula": "Ga120Hf24Ti16H18N136O65", "method": "Quenched from the melt with the learned potential PET-MAD, and partly relaxed in r²SCAN with the channel's inner planes held. The barriers use this stack's line-up, HSE06 edges for the channel, and dielectric-dependent PBE0 edges for the vibrating glass. The channel is two mirrored halves, whose backs are capped with hydrogen and face each other across a gap.", "check_against_measurements": {"summary": "Barriers for holes were compared with 18 photoemission values from three groups, mostly of simple oxides on GaN. A change of insulator within one group's values was 0.63 eV off, against 1.03 eV for predicting no change, but among the metal oxides alone it was hardly better than predicting no change. Barriers for electrons failed the same check (1.6 eV off, no better than no change), and oxynitrides, the interface's own dipole and the other properties are unchecked.", "properties": {"barrier for holes": {"bar": "missed, with an error in a change of 0.63 eV, where 0.5 was allowed and predicting no change gives 1.03", "least_change_taken_as_resolved": "0.65 eV"}}, "failed": {"barrier for electrons": "an error in a change of 1.63 eV, against a bar of 0.50 and 1.60 for predicting no change"}}, "known_limit": "Against 12 measured cases on GaN and SiC, ten of this method's conduction edges were within about 0.8 eV, as often high as low. MgO's was about 3 eV too low, and that of an oxide of Al and Ti 1.5 eV too high. So a change in the barrier for electrons between insulators was no better than predicting none.", "caveats": ["By our own rule, a cell is partly crystallised if its cations' strongest Bragg peak is over half a perfect crystal's. Glassy ones have 0.15 to 0.4 of it, and some lie between.", "The hybrid's gaps of these glasses can miss those of real films by about 2 eV either way. Silica's is 9.9 eV against a measured 8.9 (Afanas'ev and Stesmans, 2000), and MgO's barriers on GaN are 2.3 eV for holes and 0.1 for electrons, against a measured 1.2 and 2.8 (Supardan and colleagues, 2019)."], "against_photoemission": "This very pair wasn't compared. In the check's HfO₂ on GaN, the barrier for holes is 0.31 eV above the median of 2 series of measurements (whose values span 1.3 eV). Nitrogen moves the valence edge, and this design may miss by another amount.", "quench_ps": 14.1, "partly_crystallised": false, "strongest_bragg_peak_of_the_cations": 0.227, "barriers_ev": {"electrons": 0.619, "holes": 0.255}, "r2scan_gap_at_one_k_point_ev": 2.234, "largest_force_left_ev_angstrom": 0.047, "structure_from_learned_potential": {"lattice_angstrom": [[9.567, 5.524, 0.0], [-9.567, 5.524, 0.0], [0.0, 0.0, 44.119]], "sites_fractional": [["Ga", 0.9952, 0.4961, 0.6358], ["Ga", 0.1542, 0.8313, 0.634], ["Ga", 0.9879, 0.9998, 0.6357], ["Ga", 0.1621, 0.3312, 0.6338], ["Ga", 0.3265, 0.662, 0.636], ["Ga", 0.3306, 0.1651, 0.6351], ["Ga", 0.4923, 0.4957, 0.6379], ["Ga", 0.6598, 0.8302, 0.6359], ["Ga", 0.4886, 0.9959, 0.6368], ["Ga", 0.662, 0.3359, 0.6344], ["Ga", 0.8298, 0.6656, 0.6368], ["Ga", 0.8252, 0.1634, 0.6368], ["N", 0.1616, 0.6658, 0.6222], ["N", 0.3257, 0.9962, 0.6209], ["N", 0.1609, 0.1611, 0.6219], ["N", 0.3306, 0.5, 0.6206], ["N", 0.4933, 0.8315, 0.6222], ["N", 0.4944, 0.333, 0.6208], ["N", 0.66, 0.6634, 0.6222], ["N", 0.8223, 0.9981, 0.6211], ["N", 0.6572, 0.1634, 0.6226], ["N", 0.8306, 0.501, 0.621], ["N", 0.9903, 0.8343, 0.6203], ["N", 0.9925, 0.3275, 0.6209], ["Ga", 0.1663, 0.6663, 0.5773], ["Ga", 0.3329, 0.9997, 0.5769], ["Ga", 0.1659, 0.1654, 0.5772], ["Ga", 0.3341, 0.5005, 0.5769], ["Ga", 0.4993, 0.8331, 0.5775], ["Ga", 0.4993, 0.3339, 0.5769], ["Ga", 0.6658, 0.666, 0.5778], ["Ga", 0.8318, 0.9998, 0.5769], ["Ga", 0.6656, 0.1659, 0.5776], ["Ga", 0.8334, 0.5008, 0.577], ["Ga", 0.9982, 0.8334, 0.5767], ["Ga", 0.9987, 0.3323, 0.5769], ["N", 0.0, 0.5, 0.5626], ["N", 0.1667, 0.8333, 0.5626], ["N", 0.0, 0.0, 0.5626], ["N", 0.1667, 0.3333, 0.5626], ["N", 0.3333, 0.6667, 0.5626], ["N", 0.3333, 0.1667, 0.5626], ["N", 0.5, 0.5, 0.5626], ["N", 0.6667, 0.8333, 0.5626], ["N", 0.5, 0.0, 0.5626], ["N", 0.6667, 0.3333, 0.5626], ["N", 0.8333, 0.6667, 0.5626], ["N", 0.8333, 0.1667, 0.5626], ["Ga", 0.0, 0.5, 0.5182], ["Ga", 0.1667, 0.8333, 0.5182], ["Ga", 0.0, 0.0, 0.5182], ["Ga", 0.1667, 0.3333, 0.5182], ["Ga", 0.3333, 0.6667, 0.5182], ["Ga", 0.3333, 0.1667, 0.5182], ["Ga", 0.5, 0.5, 0.5182], ["Ga", 0.6667, 0.8333, 0.5182], ["Ga", 0.5, 0.0, 0.5182], ["Ga", 0.6667, 0.3333, 0.5182], ["Ga", 0.8333, 0.6667, 0.5182], ["Ga", 0.8333, 0.1667, 0.5182], ["N", 0.1667, 0.6667, 0.5037], ["N", 0.3333, 1.0, 0.5037], ["N", 0.1667, 0.1667, 0.5037], ["N", 0.3333, 0.5, 0.5037], ["N", 0.5, 0.8333, 0.5037], ["N", 0.5, 0.3333, 0.5037], ["N", 0.6667, 0.6667, 0.5037], ["N", 0.8333, 1.0, 0.5037], ["N", 0.6667, 0.1667, 0.5037], ["N", 0.8333, 0.5, 0.5037], ["N", 0.0, 0.8333, 0.5037], ["N", 1.0, 0.3333, 0.5037], ["Ga", 0.1667, 0.6667, 0.4593], ["Ga", 0.3333, 1.0, 0.4593], ["Ga", 0.1667, 0.1667, 0.4593], ["Ga", 0.3333, 0.5, 0.4593], ["Ga", 0.5, 0.8333, 0.4593], ["Ga", 0.5, 0.3333, 0.4593], ["Ga", 0.6667, 0.6667, 0.4593], ["Ga", 0.8333, 1.0, 0.4593], ["Ga", 0.6667, 0.1667, 0.4593], ["Ga", 0.8333, 0.5, 0.4593], ["Ga", 0.0, 0.8333, 0.4593], ["Ga", 1.0, 0.3333, 0.4593], ["N", 0.0, 0.5, 0.4448], ["N", 0.1667, 0.8333, 0.4448], ["N", 0.0, 0.0, 0.4448], ["N", 0.1667, 0.3333, 0.4448], ["N", 0.3333, 0.6667, 0.4448], ["N", 0.3333, 0.1667, 0.4448], ["N", 0.5, 0.5, 0.4448], ["N", 0.6667, 0.8333, 0.4448], ["N", 0.5, 0.0, 0.4448], ["N", 0.6667, 0.3333, 0.4448], ["N", 0.8333, 0.6667, 0.4448], ["N", 0.8333, 0.1667, 0.4448], ["Ga", 0.0, 0.5, 0.4005], ["Ga", 0.1667, 0.8333, 0.4005], ["Ga", 0.0, 0.0, 0.4005], ["Ga", 0.1667, 0.3333, 0.4005], ["Ga", 0.3333, 0.6667, 0.4005], ["Ga", 0.3333, 0.1667, 0.4005], ["Ga", 0.5, 0.5, 0.4005], ["Ga", 0.6667, 0.8333, 0.4005], ["Ga", 0.5, 0.0, 0.4005], ["Ga", 0.6667, 0.3333, 0.4005], ["Ga", 0.8333, 0.6667, 0.4005], ["Ga", 0.8333, 0.1667, 0.4005], ["N", 0.1667, 0.6667, 0.386], ["N", 0.3333, 1.0, 0.386], ["N", 0.1667, 0.1667, 0.386], ["N", 0.3333, 0.5, 0.386], ["N", 0.5, 0.8333, 0.386], ["N", 0.5, 0.3333, 0.386], ["N", 0.6667, 0.6667, 0.386], ["N", 0.8333, 1.0, 0.386], ["N", 0.6667, 0.1667, 0.386], ["N", 0.8333, 0.5, 0.386], ["N", 0.0, 0.8333, 0.386], ["N", 1.0, 0.3333, 0.386], ["H", 0.3333, 1.0, 0.3629], ["H", 0.1667, 0.1667, 0.3629], ["H", 0.3333, 0.5, 0.3629], ["H", 0.5, 0.8333, 0.3629], ["H", 0.6667, 0.6667, 0.3629], ["H", 0.6667, 0.1667, 0.3629], ["H", 0.8333, 0.5, 0.3629], ["H", 0.0, 0.8333, 0.3629], ["H", 1.0, 0.3333, 0.3629], ["Ga", 0.0004, 0.5053, 0.9991], ["Ga", 0.1735, 0.8368, 0.0005], ["Ga", 0.9994, 0.9996, 0.0009], ["Ga", 0.1678, 0.3382, 0.0031], ["Ga", 0.338, 0.6674, 0.0011], ["Ga", 0.338, 0.1668, 0.0006], ["Ga", 0.496, 0.4939, 0.9985], ["Ga", 0.6665, 0.8331, 0.0016], ["Ga", 0.5086, 0.0096, 0.9968], ["Ga", 0.6732, 0.339, 0.9991], ["Ga", 0.8349, 0.6727, 0.0009], ["Ga", 0.8359, 0.1677, 0.0021], ["N", 0.1699, 0.6663, 0.0146], ["N", 0.3406, 0.0027, 0.0145], ["N", 0.1686, 0.1676, 0.0138], ["N", 0.3372, 0.5016, 0.0154], ["N", 0.5015, 0.8388, 0.0135], ["N", 0.5049, 0.3348, 0.0141], ["N", 0.6622, 0.6626, 0.0142], ["N", 0.8334, 0.9995, 0.0155], ["N", 0.6716, 0.1731, 0.0148], ["N", 0.8359, 0.5062, 0.0145], ["N", 0.0048, 0.8366, 0.0145], ["N", 0.9999, 0.3386, 0.0151], ["Ga", 0.1668, 0.6661, 0.0587], ["Ga", 0.3352, 0.0004, 0.0586], ["Ga", 0.1673, 0.1664, 0.0588], ["Ga", 0.3349, 0.5008, 0.0594], ["Ga", 0.5001, 0.835, 0.0584], ["Ga", 0.5013, 0.3341, 0.0585], ["Ga", 0.6655, 0.6653, 0.0587], ["Ga", 0.8333, 0.9999, 0.0595], ["Ga", 0.6665, 0.1673, 0.0587], ["Ga", 0.8336, 0.5003, 0.0587], ["Ga", 0.0009, 0.8336, 0.059], ["Ga", 0.9996, 0.3346, 0.0593], ["N", 0.0, 0.5, 0.0734], ["N", 0.1667, 0.8333, 0.0734], ["N", 0.0, 0.0, 0.0734], ["N", 0.1667, 0.3333, 0.0734], ["N", 0.3333, 0.6667, 0.0734], ["N", 0.3333, 0.1667, 0.0734], ["N", 0.5, 0.5, 0.0734], ["N", 0.6667, 0.8333, 0.0734], ["N", 0.5, 0.0, 0.0734], ["N", 0.6667, 0.3333, 0.0734], ["N", 0.8333, 0.6667, 0.0734], ["N", 0.8333, 0.1667, 0.0734], ["Ga", 0.0, 0.5, 0.1177], ["Ga", 0.1667, 0.8333, 0.1177], ["Ga", 0.0, 0.0, 0.1177], ["Ga", 0.1667, 0.3333, 0.1177], ["Ga", 0.3333, 0.6667, 0.1177], ["Ga", 0.3333, 0.1667, 0.1177], ["Ga", 0.5, 0.5, 0.1177], ["Ga", 0.6667, 0.8333, 0.1177], ["Ga", 0.5, 0.0, 0.1177], ["Ga", 0.6667, 0.3333, 0.1177], ["Ga", 0.8333, 0.6667, 0.1177], ["Ga", 0.8333, 0.1667, 0.1177], ["N", 0.1667, 0.6667, 0.1322], ["N", 0.3333, 1.0, 0.1322], ["N", 0.1667, 0.1667, 0.1322], ["N", 0.3333, 0.5, 0.1322], ["N", 0.5, 0.8333, 0.1322], ["N", 0.5, 0.3333, 0.1322], ["N", 0.6667, 0.6667, 0.1322], ["N", 0.8333, 1.0, 0.1322], ["N", 0.6667, 0.1667, 0.1322], ["N", 0.8333, 0.5, 0.1322], ["N", 0.0, 0.8333, 0.1322], ["N", 1.0, 0.3333, 0.1322], ["Ga", 0.1667, 0.6667, 0.1766], ["Ga", 0.3333, 1.0, 0.1766], ["Ga", 0.1667, 0.1667, 0.1766], ["Ga", 0.3333, 0.5, 0.1766], ["Ga", 0.5, 0.8333, 0.1766], ["Ga", 0.5, 0.3333, 0.1766], ["Ga", 0.6667, 0.6667, 0.1766], ["Ga", 0.8333, 1.0, 0.1766], ["Ga", 0.6667, 0.1667, 0.1766], ["Ga", 0.8333, 0.5, 0.1766], ["Ga", 0.0, 0.8333, 0.1766], ["Ga", 1.0, 0.3333, 0.1766], ["N", 0.0, 0.5, 0.1911], ["N", 0.1667, 0.8333, 0.1911], ["N", 0.0, 0.0, 0.1911], ["N", 0.1667, 0.3333, 0.1911], ["N", 0.3333, 0.6667, 0.1911], ["N", 0.3333, 0.1667, 0.1911], ["N", 0.5, 0.5, 0.1911], ["N", 0.6667, 0.8333, 0.1911], ["N", 0.5, 0.0, 0.1911], ["N", 0.6667, 0.3333, 0.1911], ["N", 0.8333, 0.6667, 0.1911], ["N", 0.8333, 0.1667, 0.1911], ["Ga", 0.0, 0.5, 0.2355], ["Ga", 0.1667, 0.8333, 0.2355], ["Ga", 0.0, 0.0, 0.2355], ["Ga", 0.1667, 0.3333, 0.2355], ["Ga", 0.3333, 0.6667, 0.2355], ["Ga", 0.3333, 0.1667, 0.2355], ["Ga", 0.5, 0.5, 0.2355], ["Ga", 0.6667, 0.8333, 0.2355], ["Ga", 0.5, 0.0, 0.2355], ["Ga", 0.6667, 0.3333, 0.2355], ["Ga", 0.8333, 0.6667, 0.2355], ["Ga", 0.8333, 0.1667, 0.2355], ["N", 0.1667, 0.6667, 0.25], ["N", 0.3333, 1.0, 0.25], ["N", 0.1667, 0.1667, 0.25], ["N", 0.3333, 0.5, 0.25], ["N", 0.5, 0.8333, 0.25], ["N", 0.5, 0.3333, 0.25], ["N", 0.6667, 0.6667, 0.25], ["N", 0.8333, 1.0, 0.25], ["N", 0.6667, 0.1667, 0.25], ["N", 0.8333, 0.5, 0.25], ["N", 0.0, 0.8333, 0.25], ["N", 1.0, 0.3333, 0.25], ["H", 0.3333, 1.0, 0.2731], ["H", 0.1667, 0.1667, 0.2731], ["H", 0.3333, 0.5, 0.2731], ["H", 0.5, 0.8333, 0.2731], ["H", 0.6667, 0.6667, 0.2731], ["H", 0.6667, 0.1667, 0.2731], ["H", 0.8333, 0.5, 0.2731], ["H", 0.0, 0.8333, 0.2731], ["H", 1.0, 0.3333, 0.2731], ["Ti", 0.7173, 0.1902, 0.8184], ["Hf", 0.9559, 0.5348, 0.8158], ["Hf", 0.7589, 0.9652, 0.8656], ["O", 0.972, 0.9988, 0.9587], ["O", 0.1562, 0.3508, 0.9614], ["Hf", 0.2806, 0.9773, 0.703], ["Ti", 0.1129, 0.7864, 0.8709], ["O", 0.5774, 0.2204, 0.7873], ["Hf", 0.5053, 0.3154, 0.705], ["N", 0.683, 0.8286, 0.9056], ["O", 0.1854, 0.3407, 0.6741], ["O", 0.1473, 0.0608, 0.7093], ["O", 0.7738, 0.8896, 0.7956], ["N", 0.8183, 0.5808, 0.7899], ["Ti", 0.1514, 0.9155, 0.7767], ["O", 0.8325, 0.6931, 0.9591], ["O", 0.8224, 0.8369, 0.7255], ["N", 0.491, 0.4841, 0.6815], ["O", 0.6727, 0.7615, 0.8516], ["O", 0.0852, 0.2839, 0.7903], ["O", 0.134, 0.9244, 0.8943], ["Ti", 0.25, 0.7051, 0.7694], ["O", 0.6729, 0.0702, 0.8966], ["O", 0.5495, 0.9015, 0.8535], ["O", 0.8049, 0.1565, 0.6792], ["O", 0.3682, 0.3608, 0.733], ["O", 0.374, 0.1601, 0.6764], ["O", 0.4396, 0.3104, 0.8475], ["O", 0.0001, 0.5418, 0.9571], ["O", 0.6366, 0.8196, 0.6795], ["O", 0.4652, 0.5987, 0.9085], ["Hf", 0.5989, 0.8213, 0.7733], ["Ti", 0.9675, 0.8634, 0.6979], ["O", 0.6, 0.0032, 0.7934], ["Ti", 0.0097, 0.4446, 0.8913], ["O", 0.9702, 0.6971, 0.842], ["Ti", 0.6442, 0.6406, 0.8867], ["Hf", 0.1723, 0.1809, 0.7434], ["O", 0.8025, 0.3845, 0.9009], ["Hf", 0.1055, 0.0686, 0.8693], ["O", 0.1162, 0.2313, 0.8448], ["Ti", 0.1557, 0.3945, 0.8264], ["O", 0.6698, 0.3489, 0.6768], ["O", 0.9346, 0.9925, 0.6774], ["O", 0.3502, 0.8633, 0.7347], ["Hf", 0.9634, 0.0684, 0.8045], ["N", 0.8282, 0.1227, 0.8304], ["Hf", 0.7175, 0.3955, 0.7653], ["N", 0.5236, 0.1147, 0.8417], ["N", 0.9081, 0.4938, 0.7393], ["O", 0.8247, 0.7086, 0.9044], ["Hf", 0.03, 0.3919, 0.7577], ["O", 0.3345, 0.6514, 0.6793], ["O", 0.1351, 0.3324, 0.7301], ["Hf", 0.473, 0.9985, 0.8838], ["Hf", 0.7245, 0.2, 0.9329], ["Hf", 0.6232, 0.347, 0.8687], ["N", 0.2535, 0.2743, 0.9148], ["Hf", 0.5146, 0.0586, 0.7558], ["O", 0.0514, 0.4599, 0.8507], ["Hf", 0.8274, 0.3384, 0.7003], ["O", 0.6661, 0.8177, 0.9596], ["O", 0.8602, 0.1762, 0.96], ["N", 0.5025, 0.6626, 0.7356], ["O", 0.381, 0.1248, 0.7364], ["O", 0.6101, 0.4578, 0.9073], ["Hf", 0.2995, 0.475, 0.7032], ["Hf", 0.3832, 0.1633, 0.8133], ["Hf", 0.8323, 0.0425, 0.716], ["O", 0.8721, 0.2333, 0.733], ["O", 0.181, 0.5044, 0.9111], ["Ti", 0.8275, 0.8474, 0.9325], ["O", 0.2075, 0.5768, 0.7402], ["Ti", 0.9415, 0.6645, 0.7548], ["N", 0.0412, 0.6367, 0.9012], ["O", 0.4448, 0.4417, 0.957], ["O", 0.1296, 0.5248, 0.7968], ["Ti", 0.5213, 0.769, 0.9284], ["O", 0.2937, 0.8422, 0.8562], ["N", 0.8386, 0.6959, 0.6792], ["O", 0.3958, 0.8264, 0.9136], ["O", 0.5707, 0.0506, 0.9571], ["O", 0.9639, 0.0747, 0.7534], ["N", 0.6622, 0.5438, 0.8499], ["O", 0.1282, 0.852, 0.6752], ["O", 0.3405, 0.499, 0.8339], ["Ti", 0.3037, 0.4515, 0.9318], ["O", 0.2026, 0.8322, 0.9603], ["Ti", 0.5074, 0.5131, 0.7583], ["O", 0.9829, 0.4691, 0.6764], ["Hf", 0.1958, 0.6879, 0.9351], ["O", 0.9433, 0.2675, 0.9078], ["N", 0.9327, 0.9461, 0.8449], ["Hf", 0.8099, 0.7418, 0.8215], ["O", 0.4423, 0.9553, 0.6792], ["O", 0.2014, 0.1135, 0.7845], ["N", 0.3398, 0.9645, 0.791], ["O", 0.6362, 0.2481, 0.7296], ["O", 0.501, 0.1859, 0.9032], ["Hf", 0.0265, 0.182, 0.9347], ["Hf", 0.8404, 0.5504, 0.9295], ["O", 0.4063, 0.753, 0.7942], ["Ti", 0.4957, 0.484, 0.8258], ["N", 0.6456, 0.5069, 0.7364], ["Hf", 0.663, 0.6594, 0.702], ["O", 0.3678, 0.1676, 0.9594], ["O", 0.7758, 0.3692, 0.8398], ["O", 0.3474, 0.6494, 0.9581], ["O", 0.2258, 0.0421, 0.8408], ["N", 0.0918, 0.7133, 0.7825], ["O", 0.9855, 0.8716, 0.7925], ["O", 0.8546, 0.3403, 0.7892], ["N", 0.6328, 0.9602, 0.7356], ["O", 0.9378, 0.0223, 0.903], ["Hf", 0.4795, 0.8206, 0.7044], ["O", 0.7081, 0.361, 0.9566], ["Ti", 0.4268, 0.2841, 0.9293], ["Ti", 0.4371, 0.9146, 0.8222], ["O", 0.0834, 0.8442, 0.7355], ["O", 0.4549, 0.3698, 0.7912], ["O", 0.5885, 0.6341, 0.7938]]}, "structure_after_r2scan": {"lattice_angstrom": [[9.567, 5.524, 0.0], [-9.567, 5.524, 0.0], [0.0, 0.0, 44.119]], "sites_fractional": [["Ga", 0.9975, 0.4965, 0.6358], ["Ga", 0.1574, 0.8319, 0.6342], ["Ga", 0.9911, 0.0005, 0.6358], ["Ga", 0.1646, 0.332, 0.6343], ["Ga", 0.3295, 0.6622, 0.6364], ["Ga", 0.3335, 0.1649, 0.6353], ["Ga", 0.4949, 0.4956, 0.6379], ["Ga", 0.6623, 0.8308, 0.6359], ["Ga", 0.4911, 0.9957, 0.6367], ["Ga", 0.6646, 0.3357, 0.6344], ["Ga", 0.8334, 0.6667, 0.6369], ["Ga", 0.828, 0.1639, 0.6368], ["N", 0.1644, 0.666, 0.6223], ["N", 0.3284, 0.9964, 0.6208], ["N", 0.164, 0.1622, 0.6221], ["N", 0.3328, 0.5002, 0.6207], ["N", 0.4956, 0.8315, 0.6221], ["N", 0.497, 0.3327, 0.6208], ["N", 0.663, 0.6643, 0.6223], ["N", 0.8252, 0.9986, 0.6211], ["N", 0.6599, 0.1635, 0.6225], ["N", 0.8329, 0.5013, 0.621], ["N", 0.9936, 0.8354, 0.6204], ["N", 0.995, 0.3279, 0.621], ["Ga", 0.1667, 0.6664, 0.5775], ["Ga", 0.3332, 0.9998, 0.5769], ["Ga", 0.1664, 0.1657, 0.5774], ["Ga", 0.3343, 0.5006, 0.5771], ["Ga", 0.4995, 0.8331, 0.5776], ["Ga", 0.4997, 0.334, 0.577], ["Ga", 0.6661, 0.666, 0.5779], ["Ga", 0.8321, 0.9999, 0.5771], ["Ga", 0.6657, 0.1659, 0.5777], ["Ga", 0.8336, 0.501, 0.5771], ["Ga", 0.9986, 0.8335, 0.5768], ["Ga", 0.9991, 0.3324, 0.5771], ["N", 0.0, 0.5, 0.5626], ["N", 0.1667, 0.8333, 0.5626], ["N", 0.0, 0.0, 0.5626], ["N", 0.1667, 0.3333, 0.5626], ["N", 0.3333, 0.6667, 0.5626], ["N", 0.3333, 0.1667, 0.5626], ["N", 0.5, 0.5, 0.5626], ["N", 0.6667, 0.8333, 0.5626], ["N", 0.5, 0.0, 0.5626], ["N", 0.6667, 0.3333, 0.5626], ["N", 0.8333, 0.6667, 0.5626], ["N", 0.8333, 0.1667, 0.5626], ["Ga", 0.0, 0.5, 0.5182], ["Ga", 0.1667, 0.8333, 0.5182], ["Ga", 0.0, 0.0, 0.5182], ["Ga", 0.1667, 0.3333, 0.5182], ["Ga", 0.3333, 0.6667, 0.5182], ["Ga", 0.3333, 0.1667, 0.5182], ["Ga", 0.5, 0.5, 0.5182], ["Ga", 0.6667, 0.8333, 0.5182], ["Ga", 0.5, 0.0, 0.5182], ["Ga", 0.6667, 0.3333, 0.5182], ["Ga", 0.8333, 0.6667, 0.5182], ["Ga", 0.8333, 0.1667, 0.5182], ["N", 0.1667, 0.6667, 0.5037], ["N", 0.3333, 1.0, 0.5037], ["N", 0.1667, 0.1667, 0.5037], ["N", 0.3333, 0.5, 0.5037], ["N", 0.5, 0.8333, 0.5037], ["N", 0.5, 0.3333, 0.5037], ["N", 0.6667, 0.6667, 0.5037], ["N", 0.8333, 1.0, 0.5037], ["N", 0.6667, 0.1667, 0.5037], ["N", 0.8333, 0.5, 0.5037], ["N", 0.0, 0.8333, 0.5037], ["N", 1.0, 0.3333, 0.5037], ["Ga", 0.1667, 0.6667, 0.4593], ["Ga", 0.3333, 1.0, 0.4593], ["Ga", 0.1667, 0.1667, 0.4593], ["Ga", 0.3333, 0.5, 0.4593], ["Ga", 0.5, 0.8333, 0.4593], ["Ga", 0.5, 0.3333, 0.4593], ["Ga", 0.6667, 0.6667, 0.4593], ["Ga", 0.8333, 1.0, 0.4593], ["Ga", 0.6667, 0.1667, 0.4593], ["Ga", 0.8333, 0.5, 0.4593], ["Ga", 0.0, 0.8333, 0.4593], ["Ga", 1.0, 0.3333, 0.4593], ["N", 0.0, 0.5, 0.4448], ["N", 0.1667, 0.8333, 0.4448], ["N", 0.0, 0.0, 0.4448], ["N", 0.1667, 0.3333, 0.4448], ["N", 0.3333, 0.6667, 0.4448], ["N", 0.3333, 0.1667, 0.4448], ["N", 0.5, 0.5, 0.4448], ["N", 0.6667, 0.8333, 0.4448], ["N", 0.5, 0.0, 0.4448], ["N", 0.6667, 0.3333, 0.4448], ["N", 0.8333, 0.6667, 0.4448], ["N", 0.8333, 0.1667, 0.4448], ["Ga", 0.0, 0.5, 0.4005], ["Ga", 0.1667, 0.8333, 0.4005], ["Ga", 0.0, 0.0, 0.4005], ["Ga", 0.1667, 0.3333, 0.4005], ["Ga", 0.3333, 0.6667, 0.4005], ["Ga", 0.3333, 0.1667, 0.4005], ["Ga", 0.5, 0.5, 0.4005], ["Ga", 0.6667, 0.8333, 0.4005], ["Ga", 0.5, 0.0, 0.4005], ["Ga", 0.6667, 0.3333, 0.4005], ["Ga", 0.8333, 0.6667, 0.4005], ["Ga", 0.8333, 0.1667, 0.4005], ["N", 0.1667, 0.6667, 0.386], ["N", 0.3333, 1.0, 0.386], ["N", 0.1667, 0.1667, 0.386], ["N", 0.3333, 0.5, 0.386], ["N", 0.5, 0.8333, 0.386], ["N", 0.5, 0.3333, 0.386], ["N", 0.6667, 0.6667, 0.386], ["N", 0.8333, 1.0, 0.386], ["N", 0.6667, 0.1667, 0.386], ["N", 0.8333, 0.5, 0.386], ["N", 0.0, 0.8333, 0.386], ["N", 1.0, 0.3333, 0.386], ["H", 0.3333, 1.0, 0.3629], ["H", 0.1667, 0.1667, 0.3629], ["H", 0.3333, 0.5, 0.3629], ["H", 0.5, 0.8333, 0.3629], ["H", 0.6667, 0.6667, 0.3629], ["H", 0.6667, 0.1667, 0.3629], ["H", 0.8333, 0.5, 0.3629], ["H", 0.0, 0.8333, 0.3629], ["H", 1.0, 0.3333, 0.3629], ["Ga", 0.0024, 0.5052, 0.9989], ["Ga", 0.1754, 0.8365, 0.0002], ["Ga", 0.0015, 0.9996, 0.001], ["Ga", 0.1698, 0.3381, 0.0029], ["Ga", 0.3402, 0.6671, 0.0009], ["Ga", 0.3401, 0.1665, 0.0004], ["Ga", 0.4985, 0.4937, 0.9985], ["Ga", 0.6685, 0.8327, 0.0016], ["Ga", 0.5107, 0.0092, 0.9964], ["Ga", 0.6751, 0.3388, 0.9989], ["Ga", 0.8366, 0.6721, 0.0009], ["Ga", 0.8376, 0.1674, 0.002], ["N", 0.172, 0.6661, 0.0146], ["N", 0.3425, 0.0023, 0.0144], ["N", 0.171, 0.1679, 0.0139], ["N", 0.3394, 0.5013, 0.0154], ["N", 0.5037, 0.8387, 0.0136], ["N", 0.5067, 0.3346, 0.0142], ["N", 0.6642, 0.6624, 0.0144], ["N", 0.8352, 0.9993, 0.0156], ["N", 0.6733, 0.1729, 0.0146], ["N", 0.8378, 0.5058, 0.0145], ["N", 0.0068, 0.8365, 0.0145], ["N", 0.0021, 0.3385, 0.0151], ["Ga", 0.167, 0.6661, 0.0586], ["Ga", 0.3353, 0.0002, 0.0584], ["Ga", 0.1675, 0.1664, 0.0588], ["Ga", 0.335, 0.5008, 0.0593], ["Ga", 0.5003, 0.8351, 0.0583], ["Ga", 0.5015, 0.334, 0.0585], ["Ga", 0.6657, 0.6652, 0.0587], ["Ga", 0.8334, 0.9999, 0.0594], ["Ga", 0.6665, 0.1673, 0.0585], ["Ga", 0.8337, 0.5003, 0.0586], ["Ga", 0.0012, 0.8336, 0.0589], ["Ga", 0.9998, 0.3348, 0.0591], ["N", 0.0, 0.5, 0.0734], ["N", 0.1667, 0.8333, 0.0734], ["N", 0.0, 0.0, 0.0734], ["N", 0.1667, 0.3333, 0.0734], ["N", 0.3333, 0.6667, 0.0734], ["N", 0.3333, 0.1667, 0.0734], ["N", 0.5, 0.5, 0.0734], ["N", 0.6667, 0.8333, 0.0734], ["N", 0.5, 0.0, 0.0734], ["N", 0.6667, 0.3333, 0.0734], ["N", 0.8333, 0.6667, 0.0734], ["N", 0.8333, 0.1667, 0.0734], ["Ga", 0.0, 0.5, 0.1177], ["Ga", 0.1667, 0.8333, 0.1177], ["Ga", 0.0, 0.0, 0.1177], ["Ga", 0.1667, 0.3333, 0.1177], ["Ga", 0.3333, 0.6667, 0.1177], ["Ga", 0.3333, 0.1667, 0.1177], ["Ga", 0.5, 0.5, 0.1177], ["Ga", 0.6667, 0.8333, 0.1177], ["Ga", 0.5, 0.0, 0.1177], ["Ga", 0.6667, 0.3333, 0.1177], ["Ga", 0.8333, 0.6667, 0.1177], ["Ga", 0.8333, 0.1667, 0.1177], ["N", 0.1667, 0.6667, 0.1322], ["N", 0.3333, 1.0, 0.1322], ["N", 0.1667, 0.1667, 0.1322], ["N", 0.3333, 0.5, 0.1322], ["N", 0.5, 0.8333, 0.1322], ["N", 0.5, 0.3333, 0.1322], ["N", 0.6667, 0.6667, 0.1322], ["N", 0.8333, 1.0, 0.1322], ["N", 0.6667, 0.1667, 0.1322], ["N", 0.8333, 0.5, 0.1322], ["N", 0.0, 0.8333, 0.1322], ["N", 1.0, 0.3333, 0.1322], ["Ga", 0.1667, 0.6667, 0.1766], ["Ga", 0.3333, 1.0, 0.1766], ["Ga", 0.1667, 0.1667, 0.1766], ["Ga", 0.3333, 0.5, 0.1766], ["Ga", 0.5, 0.8333, 0.1766], ["Ga", 0.5, 0.3333, 0.1766], ["Ga", 0.6667, 0.6667, 0.1766], ["Ga", 0.8333, 1.0, 0.1766], ["Ga", 0.6667, 0.1667, 0.1766], ["Ga", 0.8333, 0.5, 0.1766], ["Ga", 0.0, 0.8333, 0.1766], ["Ga", 1.0, 0.3333, 0.1766], ["N", 0.0, 0.5, 0.1911], ["N", 0.1667, 0.8333, 0.1911], ["N", 0.0, 0.0, 0.1911], ["N", 0.1667, 0.3333, 0.1911], ["N", 0.3333, 0.6667, 0.1911], ["N", 0.3333, 0.1667, 0.1911], ["N", 0.5, 0.5, 0.1911], ["N", 0.6667, 0.8333, 0.1911], ["N", 0.5, 0.0, 0.1911], ["N", 0.6667, 0.3333, 0.1911], ["N", 0.8333, 0.6667, 0.1911], ["N", 0.8333, 0.1667, 0.1911], ["Ga", 0.0, 0.5, 0.2355], ["Ga", 0.1667, 0.8333, 0.2355], ["Ga", 0.0, 0.0, 0.2355], ["Ga", 0.1667, 0.3333, 0.2355], ["Ga", 0.3333, 0.6667, 0.2355], ["Ga", 0.3333, 0.1667, 0.2355], ["Ga", 0.5, 0.5, 0.2355], ["Ga", 0.6667, 0.8333, 0.2355], ["Ga", 0.5, 0.0, 0.2355], ["Ga", 0.6667, 0.3333, 0.2355], ["Ga", 0.8333, 0.6667, 0.2355], ["Ga", 0.8333, 0.1667, 0.2355], ["N", 0.1667, 0.6667, 0.25], ["N", 0.3333, 1.0, 0.25], ["N", 0.1667, 0.1667, 0.25], ["N", 0.3333, 0.5, 0.25], ["N", 0.5, 0.8333, 0.25], ["N", 0.5, 0.3333, 0.25], ["N", 0.6667, 0.6667, 0.25], ["N", 0.8333, 1.0, 0.25], ["N", 0.6667, 0.1667, 0.25], ["N", 0.8333, 0.5, 0.25], ["N", 0.0, 0.8333, 0.25], ["N", 1.0, 0.3333, 0.25], ["H", 0.3333, 1.0, 0.2731], ["H", 0.1667, 0.1667, 0.2731], ["H", 0.3333, 0.5, 0.2731], ["H", 0.5, 0.8333, 0.2731], ["H", 0.6667, 0.6667, 0.2731], ["H", 0.6667, 0.1667, 0.2731], ["H", 0.8333, 0.5, 0.2731], ["H", 0.0, 0.8333, 0.2731], ["H", 1.0, 0.3333, 0.2731], ["Ti", 0.7251, 0.1918, 0.819], ["Hf", 0.9647, 0.5365, 0.8157], ["Hf", 0.77, 0.969, 0.8661], ["O", 0.9771, 1.0, 0.9591], ["O", 0.1619, 0.3486, 0.9614], ["Hf", 0.2871, 0.9756, 0.7031], ["Ti", 0.1209, 0.7856, 0.8712], ["O", 0.5873, 0.2162, 0.7877], ["Hf", 0.5107, 0.3142, 0.7049], ["N", 0.6894, 0.8292, 0.906], ["O", 0.1873, 0.344, 0.6745], ["O", 0.1544, 0.0614, 0.7085], ["O", 0.7853, 0.8895, 0.7952], ["N", 0.8289, 0.5849, 0.7899], ["Ti", 0.1631, 0.9152, 0.7773], ["O", 0.8362, 0.6919, 0.9592], ["O", 0.8278, 0.8388, 0.7252], ["N", 0.4958, 0.4839, 0.6811], ["O", 0.6859, 0.7666, 0.8519], ["O", 0.0897, 0.2834, 0.7918], ["O", 0.1453, 0.9254, 0.8943], ["Ti", 0.2562, 0.6985, 0.7705], ["O", 0.6774, 0.0695, 0.8968], ["O", 0.5546, 0.899, 0.8542], ["O", 0.8096, 0.1578, 0.6792], ["O", 0.3766, 0.3609, 0.7329], ["O", 0.3804, 0.1604, 0.6761], ["O", 0.4519, 0.3144, 0.8469], ["O", 0.0037, 0.5402, 0.9571], ["O", 0.6407, 0.8203, 0.6791], ["O", 0.4721, 0.6, 0.9087], ["Hf", 0.6101, 0.8231, 0.7734], ["Ti", 0.9744, 0.8658, 0.6985], ["O", 0.6091, 0.0018, 0.7933], ["Ti", 0.0157, 0.4445, 0.8913], ["O", 0.979, 0.6983, 0.8421], ["Ti", 0.6519, 0.6425, 0.887], ["Hf", 0.1823, 0.1791, 0.7432], ["O", 0.8102, 0.3859, 0.901], ["Hf", 0.1162, 0.0717, 0.8702], ["O", 0.1281, 0.2398, 0.8479], ["Ti", 0.164, 0.3943, 0.8273], ["O", 0.6744, 0.3482, 0.6766], ["O", 0.9406, 0.9936, 0.6773], ["O", 0.3583, 0.865, 0.7347], ["Hf", 0.9718, 0.0674, 0.8045], ["N", 0.8347, 0.1221, 0.8304], ["Hf", 0.7181, 0.397, 0.7663], ["N", 0.5343, 0.1172, 0.842], ["N", 0.9119, 0.4924, 0.7395], ["O", 0.8338, 0.7119, 0.9044], ["Hf", 0.0355, 0.3899, 0.7582], ["O", 0.3402, 0.6513, 0.6793], ["O", 0.145, 0.3325, 0.7317], ["Hf", 0.4783, 0.998, 0.8837], ["Hf", 0.7279, 0.1999, 0.9326], ["Hf", 0.6328, 0.3498, 0.8687], ["N", 0.2664, 0.2774, 0.9142], ["Hf", 0.5238, 0.0587, 0.7557], ["O", 0.0594, 0.4622, 0.8508], ["Hf", 0.8319, 0.3395, 0.7006], ["O", 0.6703, 0.8148, 0.9599], ["O", 0.8634, 0.1762, 0.9602], ["N", 0.5064, 0.6625, 0.735], ["O", 0.3889, 0.1253, 0.7359], ["O", 0.6207, 0.4618, 0.9075], ["Hf", 0.3042, 0.4755, 0.7038], ["Hf", 0.3949, 0.1653, 0.8134], ["Hf", 0.8398, 0.0452, 0.7159], ["O", 0.8811, 0.2349, 0.7328], ["O", 0.1855, 0.5013, 0.9115], ["Ti", 0.8332, 0.8473, 0.933], ["O", 0.2116, 0.5763, 0.7399], ["Ti", 0.9502, 0.6634, 0.7544], ["N", 0.0475, 0.6353, 0.9013], ["O", 0.4529, 0.4424, 0.9569], ["O", 0.1395, 0.5268, 0.797], ["Ti", 0.528, 0.7712, 0.9285], ["O", 0.2998, 0.8427, 0.8558], ["N", 0.8462, 0.6982, 0.6791], ["O", 0.3989, 0.8234, 0.9133], ["O", 0.5753, 0.0469, 0.957], ["O", 0.9747, 0.0761, 0.7531], ["N", 0.6721, 0.5475, 0.8502], ["O", 0.1344, 0.8541, 0.675], ["O", 0.3512, 0.4978, 0.8315], ["Ti", 0.311, 0.4509, 0.9315], ["O", 0.2035, 0.8301, 0.9601], ["Ti", 0.5152, 0.5152, 0.7578], ["O", 0.9846, 0.471, 0.6762], ["Hf", 0.202, 0.6874, 0.9353], ["O", 0.9449, 0.2649, 0.9077], ["N", 0.9435, 0.9527, 0.8454], ["Hf", 0.8237, 0.7462, 0.8222], ["O", 0.4462, 0.9537, 0.6788], ["O", 0.2163, 0.1176, 0.784], ["N", 0.3496, 0.9647, 0.7916], ["O", 0.6441, 0.251, 0.7301], ["O", 0.5111, 0.1878, 0.9034], ["Hf", 0.0284, 0.1825, 0.9351], ["Hf", 0.8455, 0.5516, 0.9293], ["O", 0.4175, 0.7537, 0.7942], ["Ti", 0.51, 0.4876, 0.8251], ["N", 0.653, 0.5098, 0.7356], ["Hf", 0.6684, 0.6597, 0.7013], ["O", 0.3731, 0.1665, 0.9596], ["O", 0.784, 0.3731, 0.8398], ["O", 0.3519, 0.6499, 0.9584], ["O", 0.237, 0.0508, 0.8412], ["N", 0.1009, 0.7139, 0.7822], ["O", 0.0009, 0.8792, 0.7942], ["O", 0.8617, 0.3432, 0.7894], ["N", 0.6403, 0.961, 0.7355], ["O", 0.9437, 0.0219, 0.9035], ["Hf", 0.4846, 0.8201, 0.7048], ["O", 0.7096, 0.3596, 0.9566], ["Ti", 0.4371, 0.286, 0.9299], ["Ti", 0.4484, 0.9128, 0.8222], ["O", 0.0896, 0.8459, 0.7357], ["O", 0.4823, 0.3737, 0.7902], ["O", 0.5962, 0.6359, 0.7931]]}, "definitions": "The barrier for holes is the channel's valence edge less the insulator's, and that for electrons is the insulator's conduction edge less the channel's. By our own rule, the glass's valence edge passes over one filled level for every 20 anions, which in oxides usually puts it 0.2 to 0.7 eV under the highest, and with nitrogen can put it further. Its conduction edge passes over up to as many empty levels that are spread over fewer than ten atoms.", "run_times": ["r²SCAN and HSE06 on the channel's crystal (4 atoms): 11 s on 16 vCPUs (Intel Xeon).", "melt, quench and vibrations of the glass with PET-MAD, 6 runs (104 atoms): 2,170 to 2,314 s each on 4 vCPUs (AMD EPYC).", "r²SCAN relaxation of the glass in the DFT code, 6 runs (104 atoms): 270 to 651 s each on 16 vCPUs (AMD EPYC, Intel Xeon).", "levels of the glass in the DFT code, once with HSE06 and twice with dielectric-dependent PBE0, 6 runs (104 atoms): 491 to 787 s each on 16 vCPUs (AMD EPYC).", "melt and quench of the insulator on the channel with PET-MAD, 10 runs (289 atoms): 822 to 1,958 s each on 16 vCPUs (AMD EPYC, Intel Xeon).", "r²SCAN relaxation of the stack in the DFT code, 10 runs (379 atoms): 500 to 854 s each on 16 vCPUs (AMD EPYC, Intel Xeon)."]}